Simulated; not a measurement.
{"formula": "NaSrAmWO6", "space_group": "Cm", "property": "magnetic ground state among collinear orders", "method": {"name": "r²SCAN", "program": "dft", "known_error": "On compounds of Ce, Yb and the actinides in our tests, it told rightly whether a magnet has a net moment or is an antiferromagnet in 29 of 41, and gave moments to 30 of 43 that have no magnetic order."}, "notes": ["The moments are spins alone, and a site's is that within a sphere whose radius is about 0.4 of its atom's shortest bond.", "The values with spin–orbit coupling rest on a further run, with no atom moved and the spins started along c. All the others leave it out.", "Nearly all the compounds of Am from which the hull is built are copies of like elements' compounds, so a missing competing phase is likelier than usual.", "A partly filled 5f shell has several states in r²SCAN, and a calculation can end in one that is up to 0.1 eV per atom above the lowest, with another gap and another ranking of the magnetic orders. An order of the 5f electrons can distort a crystal far more here than it really does: in our tests it strained a cubic one by 3.5%. In our tests against measurement, r²SCAN bound trivalent americium too weakly, by about 0.8 eV for each Am atom, and tetravalent by 0.4. So it can make americium divalent where it really isn't.", "The moments on americium are the spins alone, without the orbital moment. In trivalent americium, the usual kind, the orbital moment cancels the spin, so americium may really have no moment.", "r²SCAN puts the filled 5f levels of americium too high and the empty ones too low, so the real gap may be much wider than r²SCAN's, as it was by 1.5 to 2 eV in our tests of three dioxides.", "The ground state's two gaps alone don't show whether spin–orbit coupling has inverted the bands.", "With spin–orbit coupling a gap in r²SCAN is usually too narrow, unless the bands are inverted, so it needn't be nearer the real one than the gap without."], "caution": "Some of these results are doubtful; see the notes after them.", "values": {"magnetic_order": "ferromagnetic", "kind_of_order_is_decided_in_this_method": true, "net_moment_μB_per_formula_unit": 6.0, "magnetisation_T": 0.52, "site_moments_μB": {"Am": 5.42}, "with_spin_orbit": {"sizes_of_spin_moments_μB": {"Am": 5.25}, "net_spin_moment_μB_per_formula_unit": 5.84}, "without_it_on_the_same_k_points": {"sizes_of_spin_moments_μB": {"Am": 5.42}, "net_spin_moment_μB_per_formula_unit": 6.0}, "list_of_orders_from_another_structure_or_filling": [{"order": "parallel spins", "energy_meV_per_magnetic_atom": 0}, {"order": "spins opposed in half of the Am–Am pairs at 5.67 Å, none at 5.69 Å and half at 5.78 Å", "energy_meV_per_magnetic_atom": 1.6}, {"order": "spins opposed in none of the Am–Am pairs at 5.67 Å, none at 5.69 Å and all at 5.78 Å", "energy_meV_per_magnetic_atom": 2.6}, {"order": "spins opposed in all of the Am–Am pairs at 5.67 Å, none at 5.69 Å and all at 5.78 Å", "energy_meV_per_magnetic_atom": 3.0}, {"order": "spins opposed in half of the Am–Am pairs at 5.67 Å, all at 5.69 Å and all at 5.78 Å", "energy_meV_per_magnetic_atom": 3.5}]}, "structure": {"cell": {"a": 9.812, "b": 5.686, "c": 5.777, "beta": 123.88}, "sites": [["Na", "2a", 0, 0, 0], ["Sr", "2a", 0.2467, 0, 0.7337], ["Am", "2a", 0.7516, 0, 0.2777], ["W", "2a", 0.5009, 0, 0.4983], ["O", "2a", 0.2825, 0, 0.1852], ["O", "2a", 0.7185, 0, 0.8416], ["O", "4b", 0.0712, 0.2751, 0.332], ["O", "4b", 0.4419, 0.2488, 0.6496]], "relaxed_in": "r²SCAN", "starting_structure": "a guess, made by putting other elements into another crystal's structure, with its cell estimated from like compounds, by learned potentials and a fit to DFT's volumes"}, "ground_state": {"method": "r²SCAN", "program": "dft", "energy_above_hull_meV_per_atom": 53}, "notes_on_the_results": {"notes": ["By their coarse meshes of k-points, the list's energies can be several meV off.", "The runs in the list of orders had another structure, spin state or filling of the orbitals than the ground state, so their energies don't measure the coupling of its spins.", "The crystal's relaxation began in space group F-43m with 10 atoms in the primitive cell, and didn't keep that symmetry.", "The pairs that O bridges at over 140° are Am–O–Am at 5.69 Å (151°).", "This is the lowest state found from 14 collinear starts. The list's distances and energies, per Am, are from rougher runs with fewer k-points, on one structure close to the final one. With the two compared states relaxed and with the full k-points, the best other state of short period (spins opposed in none of the pairs at 5.67 Å, none at 5.69 Å and all at 5.78 Å) lies 2.6 meV per Am higher. An order that turns over less often, as with two layers up and two down, or unevenly, as with one spin in four, lies closer to parallel spins, at +1.5 meV per Am with the full k-points, but isn't counted as the best other state. The list leaves out further states, from +5.3 up.", "The starting structure's symmetry leaves electrons in a partly filled degenerate level, so strains that split it were tried too, and led to this state.", "Parallel spins gain 1636 meV per Am on leaving the crystal's symmetry, under which the electrons share a degenerate level's orbitals equally. That comes from filling some of those orbitals rather than others, together with the distortion, and mostly from the filling if the atoms hardly move.", "Spin–orbit coupling, which the search of orders leaves out, splits an f shell's levels by itself, so the real crystal may gain nothing by distorting."]}}